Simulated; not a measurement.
{"formula": "K4Ag3Br10", "space_group": "I4/mmm", "property": "electric field gradients and quadrupole couplings", "method": {"name": "r²SCAN+rVV10", "program": "dft", "known_error": "In our tests on 74 crystals, 83 quadrupole couplings of various elements lay typically 10% from the measured ones, and within 25% four times in five, though small ones can be far off."}, "notes": ["The gradients are for atoms at rest. Vzz is the tensor's principal value of largest size. A coupling is the size of eQVzz/h, for the isotope's tabulated quadrupole moment Q (Stone, IAEA, INDC(NDS)-0833, 2021). A site's number counts its element's sites in the structure's order."], "caution": "The crystal's structure or ground state is in some doubt; see the notes after the results.", "values": {"sites": {"K1": {"Vzz_1e21_V_per_m2": -0.71, "asymmetry": 0.0, "isotope": "39K", "quadrupole_coupling_size_MHz": 1.04, "highest_NQR_line_MHz": 0.518}, "K2": {"Vzz_1e21_V_per_m2": 0.05, "asymmetry": 0.0, "isotope": "39K", "quadrupole_coupling_size_MHz": 0.067, "highest_NQR_line_MHz": 0.034}, "Ag1": {"Vzz_1e21_V_per_m2": null}, "Ag2": {"Vzz_1e21_V_per_m2": -2.4, "asymmetry": 0.0}, "Br1": {"Vzz_1e21_V_per_m2": 41.7, "asymmetry": 0.01, "Vzz_axis": "at right angles to c (towards a neighbouring Ag)", "isotope": "79Br", "quadrupole_coupling_size_MHz": 311, "highest_NQR_line_MHz": 156}, "Br2": {"Vzz_1e21_V_per_m2": 46.7, "asymmetry": 0.0, "Vzz_axis": "along c (towards a neighbouring Ag)", "isotope": "79Br", "quadrupole_coupling_size_MHz": 348, "highest_NQR_line_MHz": 174}, "Br3": {"Vzz_1e21_V_per_m2": 23.3, "asymmetry": 0.0, "Vzz_axis": "along c (towards a neighbouring Ag)", "isotope": "79Br", "quadrupole_coupling_size_MHz": 174, "highest_NQR_line_MHz": 86.9}, "Br4": {"Vzz_1e21_V_per_m2": 41.7, "asymmetry": 0.06, "Vzz_axis": "at right angles to c (towards a neighbouring Ag)", "isotope": "79Br", "quadrupole_coupling_size_MHz": 311, "highest_NQR_line_MHz": 156}}}, "structure": {"cell": {"a": 5.301, "c": 37.208}, "sites": [["K", "4e", 0, 0, 0.3013], ["K", "4e", 0, 0, 0.4314], ["Ag", "2a", 0, 0, 0], ["Ag", "4e", 0, 0, 0.1431], ["Br", "4c", 0, 0.5, 0], ["Br", "4e", 0, 0, 0.071], ["Br", "4e", 0, 0, 0.2148], ["Br", "8g", 0, 0.5, 0.1391]], "relaxed_in": "r²SCAN+rVV10", "starting_structure": "a calculated one from the Alexandria database"}, "ground_state": {"method": "r²SCAN+rVV10", "program": "dft", "energy_above_hull_meV_per_atom": 22, "magnetic_order": "none"}, "notes_on_the_results": {"notes": ["In 10²¹ V/m², Vzz comes out as +1.36 (asymmetry 0.00) at Ag1. That isn't given as a value, since it changes much with the k-points.", "By Löwdin's projections, Br1's p orbital along the axis of Vzz holds 1.62 electrons, and the two across it 1.95 each on average; Br2's p orbital along the axis of Vzz holds 1.59 electrons, and the two across it 1.96 each on average; Br4's p orbital along the axis of Vzz holds 1.63 electrons, and the two across it 1.95 each on average. These counts move charge from anions to cations, so they compare only between sites with like neighbours, and to about 0.03 electron. In our tests such counts followed large changes of a gradient, but not always those of about 10%.", "At K1, K2 and Ag2, a coarser mesh of k-points may change the gradient by up to a quarter, or by 0.04 × 10²¹ V/m² where it is small.", "The remaining notes are on the crystal's structure and ground state.", "By the formula's charges, there are holes on its Ag or its anions, which r²SCAN+rVV10 may spread too far. So the real crystal may have moments or a gap, as most other salts with such holes do in our calculations."]}, "run_times": {"this_property": ["r²SCAN+rVV10 single point with electric field gradients, 2 runs (17 atoms): 19 s (200 k-points) and 24 s (400 k-points) on 16 vCPUs (Intel Xeon).", "r²SCAN+rVV10 single point (17 atoms, 200 k-points): 13 s on 16 vCPUs (Intel Xeon).", "Together these used 15 vCPU-minutes."]}}